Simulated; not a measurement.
{"formula": "CaC6", "space_group": "R-3m", "property": "phonon spectrum", "method": {"name": "harmonic phonons by finite displacements in r²SCAN", "program": "The DFT code for the forces and phonopy 4.13 for the interpolation, with our own scripts for the force constants and sums", "known_error": "In our tests on crystals that r²SCAN makes metals without moments, the entropy at 298 K was typically 2% from the measured one and at worst 13% too low (13 crystals), the highest optical frequency at Γ, without any longitudinal shift, typically 4% and at worst 14% (14), and the zone's boundary wasn't tested."}, "notes": ["The force constants are from frozen waves at 8 distinct wavevectors, on a superlattice that is at least 13 Å across. The softest waves were calculated again with more k-points.", "The electrons are smeared by 0.15 eV, which weakens any anomaly that comes from the Fermi surface.", "The sums over the modes are given whether or not the crystal survives to each temperature, and leave out anharmonicity, thermal expansion and the electrons' part.", "The k-points can move a metal's low modes far: in our tests a denser mesh raised one by half in one metal, and made a large imaginary one real in another.", "An instability that the Fermi surface causes between the calculated wavevectors could be missed, as could a weak one to a uniform strain.", "The Debye temperature is that of a Debye spectrum with the same mean frequency, and can lie far from the usual one, which rests on the sound waves.", "The dispersion's lines are in the reciprocal axes of the conventional cell, and run from Γ up to the wave that doubles the primitive cell. A point with * is interpolated, which is least sure for the lowest branches, and can make a real mode imaginary.", "Wavevectors q are in the reciprocal axes of the conventional cell."], "values": {"has_imaginary_modes": false, "highest_frequency_cm-1": 1490, "optical_frequencies_at_gamma_cm-1": [104, 104, 332, 443, 443, 444, 444, 646, 988, 1002, 1125, 1125, 1125, 1125, 1402, 1421, 1463, 1463], "frequencies_at_zone_boundary_cm-1": {"q = (0, 0, 3/2)": [69, 69, 105, 105, 223, 248, 417, 417, 444, 444, 644, 988, 1002, 1122, 1122, 1127, 1127, 1401, 1421, 1490, 1490], "q = (0, 1/2, 1)": [91, 112, 203, 298, 320, 425, 447, 510, 515, 586, 590, 630, 800, 808, 1189, 1264, 1301, 1382, 1401, 1414, 1426], "q = (1/2, 0, 1/2)": [102, 111, 169, 296, 352, 424, 475, 511, 524, 586, 591, 631, 800, 807, 1192, 1263, 1301, 1390, 1396, 1414, 1425]}, "dispersion_cm-1": {"(ζ, 0, 0)": {"ζ = 0": [0, 0, 0, 104, 104, 332, 443, 443, 444, 444, 646, 988, 1002, 1125, 1125, 1125, 1125, 1402, 1421, 1463, 1463], "ζ = 3/8*": [103, 105, 130, 322, 353, 409, 445, 469, 502, 583, 646, 670, 711, 925, 1183, 1283, 1312, 1390, 1394, 1398, 1409], "ζ = 3/4": [96, 105, 183, 278, 304, 378, 421, 434, 454, 492, 618, 777, 825, 1019, 1175, 1230, 1309, 1372, 1400, 1410, 1431], "ζ = 9/8*": [96, 103, 171, 179, 240, 285, 415, 415, 440, 465, 637, 906, 935, 1084, 1154, 1157, 1210, 1394, 1414, 1462, 1467], "ζ = 3/2": [91, 112, 203, 298, 320, 425, 447, 510, 515, 586, 590, 630, 800, 808, 1189, 1264, 1301, 1382, 1401, 1414, 1426]}, "(ζ, ζ, 0)": {"ζ = 0": [0, 0, 0, 104, 104, 332, 443, 443, 444, 444, 646, 988, 1002, 1125, 1125, 1125, 1125, 1402, 1421, 1463, 1463], "ζ = 1/6*": [93, 94, 102, 316, 328, 391, 405, 467, 483, 531, 616, 753, 761, 1080, 1086, 1306, 1307, 1371, 1386, 1394, 1417], "ζ = 1/4": [100, 117, 148, 327, 363, 377, 438, 480, 513, 557, 625, 643, 754, 1023, 1025, 1326, 1334, 1337, 1380, 1391, 1434], "ζ = 1/3*": [101, 120, 186, 331, 334, 365, 482, 488, 491, 559, 562, 592, 936, 948, 952, 1306, 1314, 1321, 1406, 1426, 1431], "ζ = 1/2": [91, 112, 203, 298, 320, 425, 447, 510, 515, 586, 590, 630, 800, 808, 1189, 1264, 1301, 1382, 1401, 1414, 1426]}, "(0, 0, ζ)": {"ζ = 0": [0, 0, 0, 104, 104, 332, 443, 443, 444, 444, 646, 988, 1002, 1125, 1125, 1125, 1125, 1402, 1421, 1463, 1463], "ζ = 3/8*": [63, 63, 63, 116, 116, 325, 430, 430, 453, 453, 645, 987, 1000, 1122, 1122, 1126, 1126, 1400, 1420, 1469, 1469], "ζ = 3/4*": [90, 90, 126, 130, 130, 304, 421, 421, 453, 453, 643, 985, 999, 1122, 1122, 1124, 1124, 1399, 1419, 1481, 1481], "ζ = 9/8*": [93, 93, 111, 111, 185, 276, 417, 417, 447, 447, 643, 986, 1001, 1121, 1121, 1127, 1127, 1400, 1420, 1488, 1488], "ζ = 3/2": [69, 69, 105, 105, 223, 248, 417, 417, 444, 444, 644, 988, 1002, 1122, 1122, 1127, 1127, 1401, 1421, 1490, 1490]}}, "density_of_states": {"bin_width_cm-1": 100, "percent_of_modes": [4, 10, 4, 10, 14, 7, 7, 3, 3, 3, 3, 4, 4, 15, 9]}, "mean_frequency_cm-1": 747, "mean_frequency_by_element_cm-1": {"Ca": 157, "C": 845}, "debye_temperature_of_the_mean_frequency_K": 1433, "widest_gap_cm-1": 0, "zero_point_energy_meV_per_atom": 138.9, "vibrational_free_energy_meV_per_atom": {"50 K": 139, "100 K": 138, "200 K": 133, "298 K": 125, "600 K": 75, "1000 K": -35}, "vibrational_entropy_J_per_K_mol_atoms": {"50 K": 0.7, "100 K": 2.4, "200 K": 6.5, "298 K": 10.5, "600 K": 21.1, "1000 K": 31.5}, "isochoric_heat_capacity_J_per_K_mol_atoms": {"50 K": 1.6, "100 K": 3.8, "200 K": 8.3, "298 K": 11.8, "600 K": 18.6, "1000 K": 22.1}, "isochoric_specific_heat_at_298_K_J_per_g_K": 0.734, "mean_on_site_force_constant_N_per_m": {"Ca": 78, "C": 636}, "rms_displacement_along_one_axis_at_298_K_Å": {"Ca": 0.115, "C": 0.066}, "rms_displacement_along_one_axis_at_0_K_Å": {"Ca": 0.058, "C": 0.05}, "rms_displacement_by_axis_at_298_K_Å": {"Ca": {"c": 0.082, "perpendicular to c": 0.128}, "C": {"c": 0.094, "perpendicular to c": 0.046}}}, "measured": ["Measured: Debye temperature 598 K (calorimetric, relaxation calorimetry).", "Measured: highest zone-centre phonon 1500 cm⁻¹ (Raman scattering).", "Measured: highest zone-centre phonon 1511 cm⁻¹ (stage-1 graphite intercalation compound, Raman scattering).", "Measured: highest zone-centre phonon 1508 cm⁻¹ (rhombohedral stage-1 intercalation compound, 5 K, polarized Raman)."], "structure": {"cell": {"a": 4.329, "c": 13.371}, "sites": [["Ca", "3a", 0, 0, 0], ["C", "18g", 0.3332, 0, 0.5]], "relaxed_in": "r²SCAN", "starting_structure": "a calculated one from the Materials Cloud three-dimensional crystals database, as copied in the data set Massive Atomic Diversity"}, "ground_state": {"method": "r²SCAN", "program": "dft", "energy_above_hull_meV_per_atom": 37, "magnetic_order": "none"}, "notes_on_the_results": {"notes": ["The zone's boundary is listed only where a wave doubles the cell. The softest mode there has 100% of its kinetic energy on C, and moves the atoms mostly perpendicular to c. C moves furthest.", "The spectrum has no gap wider than 6 cm⁻¹."]}, "run_times": {"this_property": ["r²SCAN single point (7 atoms, 1,600 k-points): 9 s on 4 vCPUs (AMD EPYC).", "r²SCAN single point, 48 runs: from 9 s (7 atoms, 3,584 k-points) to 70 s (28 atoms, 400 k-points) on 16 vCPUs, summing to 30 min.", "phonopy, phonon spectrum and thermal properties from given force constants (7 atoms): 5 s on 4 vCPUs (AMD EPYC).", "phonopy, phonon density of states from given force constants (7 atoms): 6 s on 4 vCPUs (AMD EPYC).", "phonopy, phonon dispersion from given force constants (7 atoms): 3 s on 4 vCPUs (AMD EPYC).", "Together these used 8.2 vCPU-hours."]}}